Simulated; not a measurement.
{"formula": "LaAsO4", "space_group": "I4_1/amd", "property": "relaxed structure and formation energy", "method": {"name": "r²SCAN", "program": "dft", "known_error": "On oxides and halides in our tests, it missed measured formation enthalpies by 0.07 eV per atom and volumes by 1% on average. Its competing phases and elements may have used any of our builds. Put on one zero, their energies agreed within 0.13 meV per atom in nine of ten, but about one magnetic run in fifty ended in another state."}, "notes": ["A learned potential took the relaxation's first steps, and DFT finished it. No distortion of lower symmetry was looked for, except any that an order of spins or orbitals brings, so the crystal may be unstable against one.", "The hull is built from a list of measured and predicted phases of these elements, in the same method. Most of those were relaxed by a learned potential and then loosely by DFT, which in a few left the potential's cell as it was.", "The formation energy is relative to double hcp La, black As (not its usual form) and O₂ molecules.", "The relaxed crystal is itself among the listed phases, one from the Materials Project.", "The gap in r²SCAN is typically 20 to 30% too narrow, by our tests."], "values": {"formation_energy_eV_per_atom": -2.593, "energy_above_hull_meV_per_atom": 15, "cohesive_energy_eV_per_atom": 5.62, "band_gap_eV": 4.86, "gap_is_direct": false, "least_direct_gap_eV": 4.88, "density_g_per_cm3": 5.13, "volume_Å3_per_atom": 14.99, "magnetic_order": "none", "dimensions_of_bonding": 3, "is_polar": false, "nearest_neighbours_Å": {"As–O": 1.69, "La–O": 2.46}, "neighbours": {"La": "8 O (4 at 2.46 and 4 at 2.57 Å) [distorted LaO₈ triangular dodecahedron]", "As": "4 O at 1.69 Å [AsO₄ tetrahedron, angles 101 to 114°]", "O": "1 As at 1.69 Å and 2 La at 2.46 and 2.57 Å"}, "lowest_mixture_of_other_formulas": [{"formula": "LaAs3O9", "space_group": "C222_1", "share_of_atoms": 0.542, "formation_energy_eV_per_atom": -1.824, "structure_is_by_analogy": true}, {"formula": "La3O3(AsO4)", "space_group": "C2/m", "share_of_atoms": 0.458, "formation_energy_eV_per_atom": -3.129, "structure_is_by_analogy": true}], "energy_above_that_mixture_meV_per_atom": -171}, "measured": ["Measured on LaAsO4 (P21/c): formation enthalpy -1556.9 kJ/mol (298 K).", "Measured on LaAsO4 (P21/c): formation enthalpy -1556.9 kJ/mol, or -2.6894 eV/atom (298 K)."], "structure": {"origin_choice": 2, "cell": {"a": 7.401, "c": 6.568}, "sites": [["La", "4a", 0, 0.75, 0.125], ["As", "4b", 0, 0.25, 0.375], ["O", "16h", 0, 0.0731, 0.2118]], "relaxed_in": "r²SCAN", "before_relaxation": {"source": "a calculated one from the Alexandria database", "space_group": "I4_1/amd", "origin_choice": 2, "cell": {"a": 7.467, "c": 6.619}, "sites": [["La", "4a", 0, 0.75, 0.125], ["As", "4b", 0, 0.25, 0.375], ["O", "16h", 0, 0.0725, 0.2084]]}}, "notes_on_the_results": {"notes": ["Through its 8 O, La shares edges with 4 La and 2 As, and corners with 4 As. Through its 4 O, As shares edges with 2 La, and corners with 4 La.", "The crystal lies 15 meV per atom above another structure of this formula, one from the Materials Project in space group P2_1/c. That structure has a formation energy of −2.608 eV per atom and 13.9 Å³ per atom, and is listed with 24 atoms in its primitive cell. On its own mesh of k-points, that structure's gap is 5.2 eV in r²SCAN. The Materials Project or the COD lists a sample in that space group.", "No moments survive from a start with parallel spins.", "The band gap is indirect, from the zone-boundary point k = (0.5, 0, 0.5) to Γ. The least direct gap lies at Γ. Here k is in the reciprocal axes of the conventional cell."]}, "run_times": {"relaxation_and_ground_state": ["The learned potential PET-MAD, first guess at the structure, which DFT may not use (12 atoms): 14 s on 4 vCPUs (AMD EPYC).", "r²SCAN single point, 2 runs (12 atoms): 7 s (45 k-points, spin-polarised) and 10 s (6×6×6 k-mesh) on 4 vCPUs (AMD EPYC).", "r²SCAN relaxation (12 atoms, 45 k-points, 5 steps): 6 s on 4 vCPUs (AMD EPYC).", "r²SCAN single point with band energies, 2 runs (12 atoms, 45 k-points): 8 s (bands at 22 k-points) and 11 s (bands at 60 k-points) on 4 vCPUs (AMD EPYC).", "Together these used 3.7 vCPU-minutes."]}}